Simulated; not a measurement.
{"property": "capture of carriers at a defect's level", "host": "α-Al₂O₃", "formula": "Al2O3", "space_group": "R-3c", "defect": "F on a site of O next to Ge on a site of Al", "symbol": "F_O–Ge_Al", "level": "(-1/-2)", "series": ["Capture at the levels of F_O–Ge_Al in α-Al₂O₃", "Capture at the (-1/-2) level of F_O in α-Al₂O₃, alone and with a neighbouring defect", "Capture at the (-1/-2) level of Ge_Al in α-Al₂O₃, alone and with a neighbouring defect"], "method": "Every value is calculated by DFT, and not measured, in our plane-wave PAW DFT code. Each is under its method's name: the screened hybrid HSE06; DD-r²SCAN, which is r²SCAN with a share of 1/ε∞ = 0.322 of unscreened exact exchange; the middle-range hybrid HISS; or plain r²SCAN, whose gap is too narrow. The cell has 190 sites, on r²SCAN's lattice, with one mean-value k-point and smooth cutoffs centred on 510 eV (HSE06 and HISS) and 570 eV (DD-r²SCAN and r²SCAN). Each charge's start came from a search of many sites, shapes and spins in r²SCAN and HSE06, on an earlier build. HSE06 relaxed those starts. To find two states that a downhill path joins, one charge's structure is then given the other charge and relaxed. Each method relaxed both states at those spins, and followed each along the line through the minima, with closed shells kept unpolarised. Lower electronic states were searched for at both minima's structures, and not at the other points. The points take a looser SCF tolerance than the default, which moved a test's energy by under 0.2 meV. Where the carrier leaves its orbital on the defect, the difference of the two curves is extended as a straight line. Levels have Kumagai and Oba's correction (Phys. Rev. B 89, 195205), and count from that method's own band edges. The ions beyond the cell are added, as a second vibration that a point charge displaces, to the relaxation energies, Huang–Rhys factors, light, barriers and cross-sections. Cross-sections follow Alkauskas, Yan and Van de Walle (Phys. Rev. B 90, 075202), on each method's anharmonic curves. All take HSE06's electron–phonon coupling with the bands within 26 meV of the edge, uncorrected for the cell's charge, and a point charge's Sommerfeld factor at HSE06's harmonic mean mass. That analysis is by our own code. There is no spin–orbit coupling, dispersion term, vibrational entropy or narrowing of the gap by vibrations.", "lab_check": {"result": "This kind missed most of the marks that were set before it was compared with measurements. Only its levels passed. The figures are HSE06's, mostly for Si, Ge and GaN, and no gate oxide or silicon nitride was checked.", "levels": "Passed in HSE06 and DD-r²SCAN, and missed in the other two. 55 of 57 were found, and missed by 0.13 eV on average (10% of the gap), and by up to 0.67. DD-r²SCAN's missed by 0.13, HISS's by 0.18 and r²SCAN's by 0.28. Differences within a host missed by 0.14 eV, which is 90% of their mean size, though those over 0.2 eV had the right sign in 93% of pairs. The only three in oxides (Ga₂O₃ and ZnO) were all about 0.4 eV too shallow (34 to 71% of their depth). HSE06's gaps of GaN and AlN are 8% too narrow, and the other hybrids' 5 to 16% too wide. Oxides' gaps may be further off.", "relaxation_energies": "Missed. 20 were too large by 0.17 eV on average (53% of the measured mean), as an offset and not a factor, and the other hybrids' were larger still. In GaN about 0.07 eV of that comes from how the measured ones are defined. Changes within a host were good to 28%, and those over 0.1 eV had the right sign in 96% of pairs. Ten phonon energies were 37% too low, largely as they leave out the ions beyond the cell.", "light": "Missed. All 16 energies were too low, by 0.45 eV on average (17%; DD-r²SCAN's missed by 12% and HISS's by 11%) and by up to 1.3 in ZnO, though changes over 0.2 eV within a host all had the right sign. Ten widths in GaN were within 11% on average, but their order was unreliable.", "cross_sections": "Missed badly. 30 of 44 got a value. The 16 that release under three times their relaxation energy were off by a median factor of 10, and by up to 10⁵. The other 14 were off by a median factor of about 6,000, and by up to 10¹⁰ or more, nearly all too low, as were all 7 at attractive centres.", "barriers": "Missed. The cross-sections' own had a value for only 11, which missed by 0.02 eV on average, or as much as their size. Of the 16 classical barriers on the curves, 8 were under 0.1 eV, and the rest were 0.12 to 2.3 eV. So a high barrier or a small cross-section here doesn't show that the real capture is slow."}, "known_error": "A random sample, of 69 levels of 25 defects, was repeated in HSE06 in a cell about twice as large, at one k-point. In gaps over 2 eV the levels moved by 0.3% of the gap on average, the relaxation energies by 1.5% of their mean and the barriers by 5% of theirs. In narrower gaps those were 1.3%, 7% and 27%, the last mostly in a few cases. Cross-sections typically moved under twofold, but at worst by over 10⁵ (in Ge). By the later, fuller set of those repeats, about one in nine distances between the minima, and one in seven Huang–Rhys factors, moved by 10% or more. Searching 26 crossings in all coordinates changed their barriers by about 20% of their mean, and lowered 5 by over 0.1 eV. In a small cell, VASP's HSE06 repeated 172 sums of the two relaxation energies to 0.3% of their mean in the wider gaps, and to 0.5% in the narrower. In one more it ended in another electronic state, and was 55% higher. A barrier that rests on an extended curve is rough. Searching 61 defects again, with three times the random moves, found a lower state at 7 of their 183 stable charges (4%).", "definitions": "Q is the mass-weighted distance along the straight line from the higher charge's minimum (x = 0) to the lower's (x = 1). A charge's relaxation energy is its energy at the other's structure above its own minimum. Its phonon energy is from the cell's curvature along Q about that minimum, and its Huang–Rhys factor counts the phonons in its relaxation. A barrier on the curves is the least classical energy at which the two states meet, with the carrier at its band's edge. Tunnelling or a crossing off the line can make a real activation energy far lower, and a repulsive centre's field adds to it. Marcus's is (released − λ)²/4λ, for the mean relaxation energy λ, where the two are within twofold. A capture is inverted if it releases more than the final charge's relaxation energy. Light's energies are vertical ones, between the level and that band's edge. They're given where they lie in the gap and both charges keep the carrier on the defect, and don't show that it glows. A width is at half height, for a Gaussian. It takes one vibration along the line for all those in the cell, and so is narrower than they would give wherever soft and stiff ones both take part. A cross-section is for direct capture by many phonons alone, into one final structure, and is the coefficient over √(3kT/m), with the density-of-states mass. It leaves out capture through excited or hydrogen-like states, other vibrations, Auger capture and light, so a real one can be far larger. The carrier is taken to be in its band, though many oxides trap holes by themselves. A host's atom between the sites, with an empty site beside it, has sometimes just swung aside by about 1 Å, with its bonds whole. A small v is a vacancy.", "notes_with_values_in_HSE06_unless_they_name_another_method": ["Some of these results are doubtful; see the notes after them."], "band_gap_eV": {"HSE06": 8.11, "DD-r²SCAN": 10.15, "HISS": 9.45, "r²SCAN": 7.15}, "level_above_valence_band_eV": {"HSE06": 7.19, "DD-r²SCAN": 8.49, "HISS": 8.01, "r²SCAN": 6.48}, "distance_between_the_minima_u½Å": {"HSE06": 6.67, "DD-r²SCAN": 7.0, "HISS": 6.89, "r²SCAN": 6.76}, "longest_move_of_an_atom_Å": {"HSE06": 1.0, "DD-r²SCAN": 1.0, "HISS": 0.99, "r²SCAN": 1.01}, "part_of_each_relaxation_energy_from_ions_beyond_the_cell_eV": 0.39, "states": [{"charge": -1, "net_spin_μB": 1, "structure_in_HSE06": "One Ge lies 0.71 Å from a 6-fold site of Al, with 2 O at 1.94 Å and 1 F at 2.24 Å. One F lies 0.59 Å from a 4-fold site of O, with 3 Al at 1.80 to 2.02 Å, 1 O at 2.23 Å and 1 Ge at 2.24 Å. Those two atoms are 2.24 Å apart.", "relaxation_energy_eV": {"HSE06": 1.74, "DD-r²SCAN": 1.93, "HISS": 1.94, "r²SCAN": 1.71}, "phonon_energy_meV": {"HSE06": 36, "DD-r²SCAN": 37, "HISS": 37, "r²SCAN": 36}, "Huang_Rhys_factor": {"HSE06": 41.0, "DD-r²SCAN": 45.0, "HISS": 46.0, "r²SCAN": 40.0}}, {"charge": -2, "net_spin_μB": 0, "structure_in_HSE06": "One Ge lies 0.72 Å from a 6-fold site of Al, with 3 O at 2.00 to 2.49 Å, 1 F at 2.14 Å and 1 Al at 2.61 Å. One F lies between the sites, with 1 Al at 1.71 Å, 1 Ge at 2.14 Å and 1 O at 2.23 Å. A 4-fold site of O is empty, 1.34 Å from the Ge and 1.22 Å from the F. Those two atoms are 2.14 Å apart.", "relaxation_energy_eV": {"HSE06": 1.91, "DD-r²SCAN": 1.97, "HISS": 2.01, "r²SCAN": 1.79}, "phonon_energy_meV": {"HSE06": 35, "DD-r²SCAN": 35, "HISS": 36, "r²SCAN": 35}, "Huang_Rhys_factor": {"HSE06": 47.0, "DD-r²SCAN": 48.0, "HISS": 49.0, "r²SCAN": 43.0}}], "electron_capture": {"reaction": "F_O–Ge_Al(-1) + e⁻ → F_O–Ge_Al(-2)", "centre": "repulsive", "energy_released_eV": {"HSE06": 0.92, "DD-r²SCAN": 1.66, "HISS": 1.43, "r²SCAN": 0.67}, "barrier_on_the_curves_eV": {"DD-r²SCAN": 0.06}, "Marcus's_barrier_eV": {"HSE06": 0.11, "DD-r²SCAN": 0.01, "HISS": 0.04, "r²SCAN": 0.17}, "absorbed_light_that_frees_the_carrier_eV": {"HSE06": 2.66, "DD-r²SCAN": 3.59, "HISS": 3.38, "r²SCAN": 2.38}, "direct_multiphonon_cross_section_at_300_K_cm²": {"HSE06": "under 1e-24", "DD-r²SCAN": 4.6e-18, "HISS": 9.6e-21, "r²SCAN": "under 1e-24"}, "in_HSE06": {"coupling_eV_per_u½Å": 0.0036, "coupling_taken_at": "F_O–Ge_Al(-2)", "Sommerfeld_factor_at_300_K": 0.011}}, "hole_capture": {"reaction": "F_O–Ge_Al(-2) + h⁺ → F_O–Ge_Al(-1)", "centre": "attractive", "energy_released_eV": {"HSE06": 7.19, "DD-r²SCAN": 8.49, "HISS": 8.01, "r²SCAN": 6.48}, "barrier_on_the_curves_eV": {"HSE06": "over 2.5", "DD-r²SCAN": "over 2.5", "HISS": "over 2.5", "r²SCAN": "over 2.5"}, "Marcus's_barrier_eV": {"HSE06": "over 2.5", "DD-r²SCAN": "over 2.5", "HISS": "over 2.5", "r²SCAN": "over 2.5"}, "emitted_light_eV": {"HSE06": 5.46, "DD-r²SCAN": 6.56, "HISS": 6.07, "r²SCAN": 4.77}, "its_width_at_0_K_eV": {"HSE06": 0.55, "DD-r²SCAN": 0.55, "HISS": 0.55, "r²SCAN": 0.55}, "doubts_on_the_cross_section": "In HSE06 the capture releases over three times its relaxation energy, where one vibration gives far too little, and other routes usually take over. An attractive centre often captures much faster through its hydrogen-like states.", "direct_multiphonon_cross_section_at_300_K_cm²": {"HSE06": "under 1e-24", "DD-r²SCAN": "under 1e-24", "HISS": "under 1e-24", "r²SCAN": "under 1e-24"}, "in_HSE06": {"coupling_eV_per_u½Å": 0.015, "coupling_taken_at": "F_O–Ge_Al(-1)", "Sommerfeld_factor_at_300_K": 31.0}}, "agreement_between_methods": {"the_level_lies": {"in the gap's upper half": "HSE06, DD-r²SCAN, HISS and r²SCAN"}, "the_lower_barrier_on_the_curves_is": {"the electron's": "HSE06, DD-r²SCAN, HISS and r²SCAN"}, "the_electron's_capture_is": {"not inverted": "HSE06, DD-r²SCAN, HISS and r²SCAN"}, "the_hole's_capture_is": {"inverted": "HSE06, DD-r²SCAN, HISS and r²SCAN"}, "range_of_λ_among_the_hybrids_as_percent_of_its_mean": 8}, "atoms_in_HSE06": {"orbital_that_takes_the_carrier": "By Löwdin's projections at x = 0.44 and one k-point, which can make like atoms differ, it has 53% on Ge1 (mostly p) and 12% on Al2 (mostly p), and 2% on the half of the atoms that is furthest from the defect.", "bonds_and_near_distances_that_change_most_Å_from_-1_to_-2": ["Al2–F1 2.002 → 2.906", "O2–Ge1 1.944 → 2.486", "O7–Ge1 2.724 → 2.231", "Al3–F1 2.019 → 2.380", "Al3–O3 2.123 → 1.943", "Al3–O6 1.969 → 2.127"], "columns": "atom | place at x = 0, in Å from the defect's middle | move to x = 1, in Å | moments at x = 0 and 1, in μB | Bader charges likewise", "nearest_atoms": ["Ge1 | 0.55 0.97 -0.05 | -0.40 -0.18 -0.14 | 0.51 0.00 | 0.81 0.23", "F1 | -0.55 -0.97 0.05 | 0.73 -0.34 -0.59 | 0.01 0.00 | -0.97 -0.93", "Al1 | 0.63 -1.94 1.01 | 0.05 -0.01 -0.04 | 0.01 0.00 | 2.59 2.59", "O1 | -0.26 2.72 0.11 | -0.13 -0.03 0.00 | 0.03 0.00 | -1.65 -1.66", "O2 | 2.49 0.89 0.10 | 0.13 -0.09 0.01 | 0.03 0.00 | -1.64 -1.72", "Al2 | -1.92 -0.47 1.44 | 0.09 0.14 -0.09 | 0.01 0.00 | 2.59 2.43", "Al3 | -1.85 -0.39 -1.38 | -0.05 -0.02 0.12 | 0.01 0.00 | 2.59 2.53", "O3 | -2.65 -1.71 0.08 | 0.09 0.02 -0.03 | 0.00 0.00 | -1.71 -1.75", "O4 | -0.90 -1.81 2.27 | 0.03 0.02 -0.07 | 0.00 0.00 | -1.72 -1.74", "O5 | -0.17 -3.35 0.10 | -0.03 -0.09 0.04 | 0.00 0.00 | -1.72 -1.72", "O6 | -2.48 0.80 0.06 | -0.28 0.16 0.08 | 0.00 0.00 | -1.73 -1.75", "O7 | -1.04 0.91 -2.26 | 0.07 0.02 0.15 | 0.04 0.00 | -1.71 -1.67"]}, "curves_in_HSE06": {"columns": "x | Q in u½Å | the cell's energy in eV above its own minimum, of F_O–Ge_Al(-1) | of F_O–Ge_Al(-2). Brackets mark a point that the curve leaves out, as one charge's electrons are changing their state there or before it, and a dash one that wasn't obtained.", "points": ["-0.49 | -3.24 | 2.656 | 4.308", "-0.38 | -2.54 | 1.446 | 3.077", "-0.27 | -1.79 | 0.639 | 2.245", "-0.16 | -1.05 | 0.197 | 1.773", "0.00 | 0.00 | 0.000 | 1.516", "0.11 | 0.74 | 0.073 | 1.520", "0.22 | 1.48 | 0.257 | 1.579", "0.33 | 2.22 | 0.482 | 1.577", "0.44 | 2.97 | 0.647 | 1.391", "0.56 | 3.71 | 0.717 | 1.035", "0.67 | 4.45 | 0.773 | 0.638", "0.78 | 5.19 | 0.878 | 0.302", "0.89 | 5.93 | 1.061 | 0.079", "1.00 | 6.67 | 1.340 | 0.000", "1.15 | 7.67 | 1.902 | 0.156", "1.29 | 8.61 | 2.672 | 0.613", "1.43 | 9.57 | 3.730 | 1.411", "1.58 | 10.55 | 5.153 | 2.612"]}, "host_crystal": {"primitive_cell_Å": ["-4.7596 0.0000 0.0000", "2.3798 -4.1219 0.0000", "-2.3798 1.3740 4.3321"], "supercell_matrix": [[-2, -3, -1], [0, 2, -1], [3, 0, -1]], "nearest_image_Å": 12.7, "means_over_directions_in_r²SCAN": {"optical_permittivity": 3.1, "static_permittivity": 10.1, "mean_longitudinal_optical_phonon_meV": 108}, "masses_of_one_band_and_valley_in_HSE06": {"electron": {"density_of_states": 0.38, "harmonic_mean": 0.38}, "hole": {"density_of_states": 2.1, "harmonic_mean": 0.9}}}, "notes_on_the_results": {"notes_with_values_in_HSE06_unless_they_name_another_method": ["F_O–Ge_Al(-1) is never the lowest charge (a negative U), by at least 0.18 eV: 0 and -3 are equal at 7.34 eV from the valence band's edge.", "In F_O–Ge_Al(-2), F has left its site.", "F_O–Ge_Al(-2) is never the lowest charge (a negative U), by at least 0.03 eV: 0 and -3 are equal at 7.34 eV from the valence band's edge.", "In HSE06 an atom moves by over 0.6 Å, so one straight vibration describes the change only roughly.", "In DD-r²SCAN, HISS and r²SCAN a curve has a hump between the minima, so the straight line is a poor path, and its barriers, phonon energies and cross-sections may be far off."]}, "run_times": ["HSE06 relaxation and search for lower electronic states in our DFT code, 3 runs (190 atoms): 19 to 36 s each on one H100.", "HSE06 in our DFT code: both charges' relaxations, the points of both curves, and the searches for lower electronic states (190 atoms): 216 s on one H100.", "HSE06 relaxation of the perfect supercell, and band edges in the primitive cell, in our DFT code (190 atoms): 22 s on one H200.", "HSE06 electron–phonon couplings with the band edges in our DFT code (190 atoms): 116 s on one H100.", "DD-r²SCAN in our DFT code: both charges' relaxations, the points of both curves, and the searches for lower electronic states (190 atoms): 292 s on one H100.", "DD-r²SCAN relaxation of the perfect supercell, and band edges in the primitive cell, in our DFT code (190 atoms): 15 s on one H100.", "HISS in our DFT code: both charges' relaxations, the points of both curves, and the searches for lower electronic states (190 atoms): 296 s on one H100.", "HISS relaxation of the perfect supercell, and band edges in the primitive cell, in our DFT code (190 atoms): 28 s on one H200.", "r²SCAN in our DFT code: both charges' relaxations, the points of both curves, and the searches for lower electronic states (190 atoms): 986 s on 32 vCPUs (AMD EPYC 9755).", "r²SCAN relaxation of the perfect supercell, and band edges in the primitive cell, in our DFT code (190 atoms): 20 s on 32 vCPUs (Intel Xeon)."]}